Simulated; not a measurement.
{"material": "MoAl₅ on 4H-SiC(000-1)", "family": "contacts to silicon carbide", "design": {"semiconductor": "4H-SiC", "face": "(000-1)", "contact": "MoAl5"}, "name": "MoAl₅ on 4H-SiC(000-1)", "semiconductor": "4H-SiC", "semiconductor_face": "(000-1)", "contact": "MoAl5", "contact_structure": "relaxed from COD 1522874", "contact_space_group": "P6_322", "spin": "none, so any magnetic order is left out", "terminating_element": null, "segregated_element": null, "method": "Periodic cells of alternating semiconductor and contact, each with two interfaces and its own orientation of the contact, which takes the strain. The learned potential PET-MAD chose each cell's endings and arrangement. Our DFT code then relaxed all but the semiconductor's middle in r²SCAN (PAW, 480 eV). A barrier joins r²SCAN's Fermi level to the bulk's HSE06 band edges through the electrostatic potential in that middle, with spin–orbit coupling in the valence edge. It is the named face's, and the interface energy is the mean of that face's and the opposite one's. The interface energy is against the bulk semiconductor and the strained contact, whose strain energy is the learned potential's, at the chemical potentials given, which are in the middle of any range that is left free, and against the pure element for any added atoms. That with no reservoir has each cell at the potentials that favour it least, of those that the two crystals allow. A relaxation has settled once its forces are under 0.12 eV/Å and the next step promises under 0.03 eV, or once they are under 0.35 eV/Å and two steps have gained under 0.03 eV.", "check_against_measurements": {"summary": "This method failed its comparison with measurements on such contacts. Against 8 published barriers of cleanly laid or reacted contacts on bare 6H-SiC, it was 0.39 eV off (root mean square), and 0.18 eV too high on average. Seven more, on oxygen-covered 3C-SiC, were 0.71 eV too low. Over all 15, the difference between two contacts was 0.51 eV off, which is worse than the 0.41 eV of predicting none, and had the right sign in only 12 of 23 pairs that differ by 0.2 eV or more. Most compounds, and interface energies, are unchecked. The calculated gaps are 0.11 to 0.14 eV under the measured ones in Hara's thesis (Kyoto University). So these values are this method's, and aren't known to be a real contact's.", "properties": {}}, "notes": ["on this polar face the barrier is rough, as the potential's slope in the semiconductor's middle is followed in a straight line to the face", "every interface is clean and at 0 K; the search lets the outer 3 to 4 Å of each crystal mix, which for a reactive metal can take up most or all of the contact, as that may be only 11 Å thick", "the search is short and can miss the lowest arrangement, and the barriers have no image lowering or band bending", "the k-mesh is shifted to leave out the zone's centre, so states at a band's very edge aren't sampled; a negative barrier means that the Fermi level lies in the band, and its size is rough", "VASP supplied the band edges' small steps from the k-mesh to the true extrema, and the spin–orbit shift", "the search could add or remove outer atoms, so the element that meets the contact needn't be the one that usually ends this face"], "electron_barrier_eV": 2.15, "hole_barrier_eV": 0.99, "hse06_band_gap_eV": 3.14, "interface_energy_J_per_m2": 1.67, "interface_energy_with_no_reservoir_J_per_m2": 1.88, "values_are": "means over the cells", "cells_without_a_result": 0, "barrier_standard_error_eV": 0.19, "barrier_standard_error_is": "from the 0.27 eV by which such a contact's cells usually scatter", "chemical_potentials_against_the_elements_eV": {"Si": -0.36, "C": -0.36, "Mo": -0.8, "Al": -0.16}, "cells": [{"contact_face": "(0001)", "contact_strains_percent": [-3.6, -3.6], "area_angstrom2": 57.4, "formula": "C64Al52Mo9Si63", "electron_barrier_eV": 2.15, "hole_barrier_eV": 0.99, "interface_energy_J_per_m2": 1.67, "rough_electron_barrier_at_the_opposite_face_eV": 1.33, "k_mesh": [4, 4, 1], "largest_force_eV_per_angstrom": 0.07, "relaxation_settled": true, "thickest_mixed_layer_angstrom": 0.0, "contact_atoms": 61, "contact_atoms_over_3.6_angstrom_from_the_semiconductors": 44, "structure_from_the_learned_potential": {"lattice_angstrom": [[-7.689, -2.664, 0.0], [-1.538, -7.991, 0.0], [0.581, 3.461, 38.717]], "species": ["Al", "Mo", "Mo", "Mo", "Al", "Al", "Al", "Al", "Al", "Al", "Al", "Al", "Al", "Al", "Al", "Al", "Al", "Al", "C", "Si", "Si", "Si", "Si", "Si", "Si", "Si", "C", "C", "C", "C", "C", "C", "C", "Si", "Si", "Si", "Si", "Si", "Si", "Si", "C", "C", "C", "C", "C", "C", "C", "Si", "Si", "Si", "Si", "Si", "Si", "Si", "C", "C", "C", "C", "C", "C", "C", "Si", "Si", "Si", "Si", "Si", "Si", "Si", "C", "C", "C", "C", "C", "C", "C", "Si", "Si", "Si", "Si", "Si", "Si", "Si", "C", "C", "C", "C", "C", "C", "C", "Si", "Si", "Si", "Si", "Si", "Si", "Si", "C", "C", "C", "C", "C", "C", "C", "Si", "Si", "Si", "Si", "Si", "Si", "Si", "C", "C", "C", "C", "C", "C", "C", "Si", "Si", "Si", "Si", "Si", "Si", "Si", "C", "C", "C", "C", "C", "C", "C", "Si", "Si", "Si", "Si", "Si", "Si", "Si", "C", "C", "C", "C", "C", "C", "C", "Al", "Al", "Al", "Al", "Al", "Al", "Al", "Al", "Al", "Mo", "Al", "Al", "Al", "Mo", "Mo", "Al", "Al", "Al", "Al", "Al", "Al", "Al", "Al", "Al", "Al", "Al", "Al", "Al", "Al", "Al", "Al", "Mo", "Mo", "Mo", "Al", "Al", "Al", "Al", "Al", "Al", "Al", "Al", "Al"], "cartesian_positions_angstrom": [[-3.072, -5.312, -15.249], [-8.215, -7.078, -15.211], [-3.566, -7.97, -15.215], [-5.125, -3.558, -15.211], [-8.697, -9.757, -15.182], [-5.647, -6.212, -15.186], [-2.564, -2.634, -15.178], [-7.683, -4.425, -15.157], [-6.145, -8.864, -15.085], [-3.658, -3.714, -12.998], [-4.164, -6.627, -13.006], [-1.391, -5.604, -13.002], [-6.161, -4.739, -12.941], [-0.484, -0.291, -12.938], [-1.021, -2.923, -12.938], [-5.592, -2.086, -12.872], [-6.706, -7.404, -12.876], [-3.067, -1.121, -12.876], [-3.073, -5.321, -12.127], [-4.619, -2.682, -10.428], [-7.703, -7.972, -10.429], [-4.59, -7.983, -10.428], [-1.581, -8.0, -10.398], [-6.141, -5.282, -10.402], [-1.506, -2.691, -10.4], [-3.075, -5.323, -10.337], [-7.705, -9.764, -9.823], [-6.142, -7.087, -9.823], [-3.068, -1.787, -9.82], [-7.689, -4.437, -9.754], [-4.612, -4.427, -9.736], [-1.528, -4.443, -9.736], [-3.084, -7.102, -9.735], [-6.146, -7.097, -7.893], [-7.694, -9.763, -7.893], [-3.074, -1.778, -7.892], [-7.689, -4.437, -7.859], [-4.618, -4.43, -7.854], [-1.527, -4.435, -7.854], [-3.079, -7.109, -7.853], [-6.152, -8.877, -7.28], [-1.536, -6.216, -7.252], [-4.618, -6.212, -7.252], [-6.155, -3.54, -7.252], [-3.073, -3.545, -7.252], [-1.543, -0.893, -7.25], [-7.679, -6.214, -7.252], [-3.075, -3.547, -5.352], [-1.54, -0.89, -5.35], [-1.535, -6.214, -5.352], [-7.684, -6.214, -5.351], [-6.152, -3.544, -5.351], [-6.151, -8.877, -5.364], [-4.615, -6.215, -5.352], [-1.536, -4.436, -4.725], [-7.688, -4.438, -4.723], [-7.687, -9.762, -4.724], [-6.15, -7.105, -4.724], [-4.615, -4.438, -4.725], [-3.078, -1.773, -4.724], [-3.074, -7.103, -4.725], [-1.538, -4.44, -2.832], [-7.69, -4.44, -2.832], [-7.69, -9.767, -2.832], [-6.152, -7.103, -2.832], [-4.614, -4.44, -2.832], [-3.076, -1.776, -2.832], [-3.076, -7.103, -2.832], [-7.69, -7.991, -2.209], [-6.152, -5.327, -2.209], [-4.614, -2.664, -2.209], [-4.614, -7.991, -2.209], [-3.076, -5.327, -2.209], [-1.538, -2.664, -2.209], [0.0, 0.0, -2.209], [-7.69, -7.991, -0.315], [-6.152, -5.327, -0.315], [-4.614, -2.664, -0.315], [-4.614, -7.991, -0.315], [-3.076, -5.327, -0.315], [-1.538, -2.664, -0.315], [0.0, 0.0, -0.315], [-1.538, -4.44, 0.315], [-7.69, -4.44, 0.315], [-7.69, -9.767, 0.315], [-6.152, -7.103, 0.315], [-4.614, -4.44, 0.315], [-3.076, -1.776, 0.315], [-3.076, -7.103, 0.315], [-1.538, -4.44, 2.203], [-7.69, -4.44, 2.203], [-7.69, -9.767, 2.203], [-6.152, -7.103, 2.203], [-4.614, -4.44, 2.203], [-3.076, -1.776, 2.203], [-3.076, -7.103, 2.203], [-3.076, -3.552, 2.826], [-1.538, -0.888, 2.826], [-1.538, -6.215, 2.826], [-7.69, -6.215, 2.826], [-6.152, -3.552, 2.826], [-6.152, -8.879, 2.826], [-4.614, -6.215, 2.826], [-3.075, -3.55, 4.725], [-1.537, -0.888, 4.723], [-1.539, -6.216, 4.725], [-7.688, -6.216, 4.727], [-6.151, -3.552, 4.724], [-6.151, -8.88, 4.724], [-4.614, -6.218, 4.724], [-1.538, -4.44, 5.355], [-7.69, -4.439, 5.354], [-7.69, -9.768, 5.352], [-6.15, -7.107, 5.356], [-4.613, -4.441, 5.35], [-3.074, -1.773, 5.356], [-3.077, -7.107, 5.354], [-4.615, -4.445, 7.242], [-7.691, -9.768, 7.245], [-3.078, -7.11, 7.248], [-7.694, -4.443, 7.249], [-3.075, -1.773, 7.25], [-1.537, -4.44, 7.251], [-6.147, -7.108, 7.254], [-6.156, -5.33, 7.859], [-4.612, -2.665, 7.856], [-3.076, -5.338, 7.857], [-7.688, -7.995, 7.864], [-1.541, -7.993, 7.869], [-1.546, -2.662, 7.876], [-4.607, -7.994, 7.895], [-4.615, -2.67, 9.752], [-3.076, -5.335, 9.755], [-6.154, -5.332, 9.759], [-7.689, -7.997, 9.768], [-7.688, -2.668, 9.774], [-1.544, -2.659, 9.789], [-4.605, -7.989, 9.823], [-4.611, -4.448, 10.334], [-1.548, -4.446, 10.34], [-7.69, -4.437, 10.371], [-7.684, -9.775, 10.369], [-6.152, -7.106, 10.372], [-3.086, -1.783, 10.42], [-3.062, -7.097, 10.431], [-4.558, -4.416, 12.307], [-1.526, -4.366, 12.307], [-7.621, -4.618, 12.348], [-6.277, -6.972, 12.347], [-7.686, -9.885, 12.36], [-3.524, -1.744, 12.385], [-2.657, -6.896, 12.4], [-5.598, -5.428, 14.42], [-8.065, -6.252, 14.44], [-3.017, -4.533, 14.485], [-8.668, -8.879, 14.494], [-5.012, -2.786, 14.497], [-2.368, -1.852, 14.595], [-6.056, -8.173, 14.608], [-7.609, -3.509, 14.649], [-3.597, -7.197, 14.704], [-6.594, -6.594, 16.764], [-1.982, -7.457, 16.837], [-3.521, -3.014, 16.768], [-6.06, -3.936, 16.779], [-1.459, -4.777, 16.765], [-4.555, -8.376, 16.851], [-0.926, -2.144, 16.823], [-4.023, -5.677, 16.805], [-7.142, -9.28, 16.772], [-7.608, -3.624, 19.044], [-3.002, -4.508, 19.028], [-6.091, -8.067, 19.039], [-8.12, -6.295, 19.034], [-3.521, -7.171, 19.055], [-5.055, -2.739, 19.014], [-5.569, -5.41, 19.028], [-8.647, -8.952, 19.028], [-2.487, -1.855, 19.031], [-1.467, -0.662, 21.264], [-4.547, -4.22, 21.276], [-7.622, -7.772, 21.275], [-5.056, -6.881, 21.287], [-6.589, -2.443, 21.27], [-1.971, -3.337, 21.259], [-7.101, -5.113, 21.282], [-2.49, -5.999, 21.274], [-4.036, -1.562, 21.256]]}, "structure_relaxed_in_r2scan": {"lattice_angstrom": [[-7.689, -2.664, 0.0], [-1.538, -7.991, 0.0], [0.574, 3.485, 38.762]], "species": ["Al", "Mo", "Mo", "Mo", "Al", "Al", "Al", "Al", "Al", "Al", "Al", "Al", "Al", "Al", "Al", "Al", "Al", "Al", "C", "Si", "Si", "Si", "Si", "Si", "Si", "Si", "C", "C", "C", "C", "C", "C", "C", "Si", "Si", "Si", "Si", "Si", "Si", "Si", "C", "C", "C", "C", "C", "C", "C", "Si", "Si", "Si", "Si", "Si", "Si", "Si", "C", "C", "C", "C", "C", "C", "C", "Si", "Si", "Si", "Si", "Si", "Si", "Si", "C", "C", "C", "C", "C", "C", "C", "Si", "Si", "Si", "Si", "Si", "Si", "Si", "C", "C", "C", "C", "C", "C", "C", "Si", "Si", "Si", "Si", "Si", "Si", "Si", "C", "C", "C", "C", "C", "C", "C", "Si", "Si", "Si", "Si", "Si", "Si", "Si", "C", "C", "C", "C", "C", "C", "C", "Si", "Si", "Si", "Si", "Si", "Si", "Si", "C", "C", "C", "C", "C", "C", "C", "Si", "Si", "Si", "Si", "Si", "Si", "Si", "C", "C", "C", "C", "C", "C", "C", "Al", "Al", "Al", "Al", "Al", "Al", "Al", "Al", "Al", "Mo", "Al", "Al", "Al", "Mo", "Mo", "Al", "Al", "Al", "Al", "Al", "Al", "Al", "Al", "Al", "Al", "Al", "Al", "Al", "Al", "Al", "Al", "Mo", "Mo", "Mo", "Al", "Al", "Al", "Al", "Al", "Al", "Al", "Al", "Al"], "cartesian_positions_angstrom": [[-3.07, -5.316, -15.281], [-8.219, -7.074, -15.27], [-3.562, -7.968, -15.288], [-5.121, -3.564, -15.282], [-8.705, -9.753, -15.226], [-5.633, -6.206, -15.226], [-2.558, -2.645, -15.224], [-7.685, -4.429, -15.17], [-6.146, -8.863, -15.159], [-3.65, -3.728, -13.035], [-4.16, -6.627, -13.035], [-1.397, -5.596, -13.018], [-6.157, -4.764, -12.919], [-0.466, -0.28, -12.913], [-1.042, -2.912, -12.913], [-5.575, -2.09, -12.928], [-6.711, -7.416, -12.932], [-3.065, -1.113, -12.939], [-3.08, -5.325, -12.128], [-4.62, -2.681, -10.43], [-7.704, -7.972, -10.428], [-4.588, -7.986, -10.431], [-1.582, -8.012, -10.384], [-6.151, -5.274, -10.39], [-1.494, -2.694, -10.39], [-3.077, -5.326, -10.328], [-7.704, -9.765, -9.817], [-6.143, -7.087, -9.82], [-3.064, -1.788, -9.818], [-7.691, -4.438, -9.724], [-4.61, -4.426, -9.729], [-1.531, -4.451, -9.726], [-3.088, -7.102, -9.726], [-6.148, -7.096, -7.892], [-7.696, -9.766, -7.891], [-3.071, -1.781, -7.892], [-7.69, -4.438, -7.85], [-4.618, -4.43, -7.853], [-1.529, -4.44, -7.851], [-3.081, -7.11, -7.851], [-6.151, -8.878, -7.281], [-1.537, -6.22, -7.245], [-4.618, -6.213, -7.247], [-6.154, -3.541, -7.244], [-3.072, -3.548, -7.247], [-1.545, -0.893, -7.243], [-7.68, -6.217, -7.245], [-3.075, -3.549, -5.35], [-1.542, -0.89, -5.347], [-1.536, -6.218, -5.349], [-7.685, -6.217, -5.348], [-6.153, -3.547, -5.348], [-6.151, -8.879, -5.363], [-4.616, -6.215, -5.35], [-1.537, -4.44, -4.725], [-7.69, -4.44, -4.724], [-7.687, -9.764, -4.725], [-6.15, -7.106, -4.725], [-4.614, -4.438, -4.725], [-3.079, -1.775, -4.725], [-3.076, -7.103, -4.724], [-1.538, -4.44, -2.832], [-7.69, -4.44, -2.832], [-7.69, -9.767, -2.832], [-6.152, -7.103, -2.832], [-4.614, -4.44, -2.832], [-3.076, -1.776, -2.832], [-3.076, -7.103, -2.832], [-7.69, -7.991, -2.209], [-6.152, -5.327, -2.209], [-4.614, -2.664, -2.209], [-4.614, -7.991, -2.209], [-3.076, -5.327, -2.209], [-1.538, -2.664, -2.209], [0.0, 0.0, -2.209], [-7.69, -7.991, -0.315], [-6.152, -5.327, -0.315], [-4.614, -2.664, -0.315], [-4.614, -7.991, -0.315], [-3.076, -5.327, -0.315], [-1.538, -2.664, -0.315], [0.0, 0.0, -0.315], [-1.538, -4.44, 0.315], [-7.69, -4.44, 0.315], [-7.69, -9.767, 0.315], [-6.152, -7.103, 0.315], [-4.614, -4.44, 0.315], [-3.076, -1.776, 0.315], [-3.076, -7.103, 0.315], [-1.538, -4.44, 2.203], [-7.69, -4.44, 2.203], [-7.69, -9.767, 2.203], [-6.152, -7.103, 2.203], [-4.614, -4.44, 2.203], [-3.076, -1.776, 2.203], [-3.076, -7.103, 2.203], [-3.076, -3.552, 2.826], [-1.538, -0.888, 2.826], [-1.538, -6.215, 2.826], [-7.69, -6.215, 2.826], [-6.152, -3.552, 2.826], [-6.152, -8.879, 2.826], [-4.614, -6.215, 2.826], [-3.076, -3.552, 4.725], [-1.538, -0.89, 4.723], [-1.539, -6.218, 4.725], [-7.689, -6.219, 4.727], [-6.152, -3.555, 4.724], [-6.151, -8.882, 4.724], [-4.613, -6.218, 4.724], [-1.54, -4.441, 5.355], [-7.692, -4.443, 5.352], [-7.69, -9.771, 5.349], [-6.148, -7.109, 5.354], [-4.613, -4.442, 5.35], [-3.075, -1.776, 5.354], [-3.077, -7.108, 5.352], [-4.613, -4.447, 7.241], [-7.69, -9.771, 7.24], [-3.076, -7.113, 7.245], [-7.695, -4.446, 7.246], [-3.073, -1.776, 7.249], [-1.541, -4.445, 7.25], [-6.145, -7.11, 7.25], [-6.153, -5.331, 7.849], [-4.611, -2.667, 7.856], [-3.078, -5.344, 7.864], [-7.689, -7.998, 7.855], [-1.538, -7.994, 7.864], [-1.546, -2.667, 7.876], [-4.604, -7.997, 7.893], [-4.608, -2.675, 9.751], [-3.072, -5.345, 9.767], [-6.15, -5.337, 9.743], [-7.688, -7.996, 9.751], [-7.689, -2.677, 9.765], [-1.542, -2.666, 9.787], [-4.606, -7.995, 9.818], [-4.609, -4.449, 10.329], [-1.542, -4.452, 10.341], [-7.685, -4.446, 10.353], [-7.686, -9.776, 10.348], [-6.154, -7.109, 10.352], [-3.083, -1.786, 10.43], [-3.059, -7.111, 10.451], [-4.573, -4.397, 12.29], [-1.539, -4.436, 12.295], [-7.546, -4.62, 12.309], [-6.328, -6.973, 12.308], [-7.66, -9.866, 12.347], [-3.534, -1.712, 12.375], [-2.598, -7.103, 12.418], [-5.608, -5.426, 14.372], [-8.075, -6.22, 14.402], [-3.012, -4.497, 14.502], [-8.674, -8.836, 14.481], [-5.002, -2.776, 14.514], [-2.373, -1.834, 14.581], [-6.054, -8.175, 14.578], [-7.622, -3.446, 14.593], [-3.607, -7.155, 14.718], [-6.583, -6.58, 16.734], [-1.979, -7.432, 16.818], [-3.507, -2.994, 16.763], [-6.071, -3.918, 16.752], [-1.459, -4.757, 16.759], [-4.56, -8.361, 16.835], [-0.921, -2.12, 16.794], [-4.032, -5.636, 16.799], [-7.147, -9.26, 16.746], [-7.608, -3.611, 19.036], [-2.999, -4.49, 19.017], [-6.092, -8.049, 19.026], [-8.121, -6.273, 19.022], [-3.523, -7.155, 19.046], [-5.056, -2.719, 19.009], [-5.564, -5.392, 19.017], [-8.643, -8.931, 19.029], [-2.487, -1.833, 19.028], [-1.463, -0.648, 21.271], [-4.543, -4.206, 21.272], [-7.626, -7.754, 21.285], [-5.065, -6.853, 21.284], [-6.593, -2.415, 21.278], [-1.978, -3.311, 21.258], [-7.099, -5.083, 21.282], [-2.488, -5.979, 21.274], [-4.031, -1.534, 21.26]]}}, {"contact_face": "(0001)", "contact_strains_percent": [-3.6, -3.6], "area_angstrom2": 57.4, "formula": "C64Al52Mo9Si63", "electron_barrier_eV": 2.14, "hole_barrier_eV": 0.99, "interface_energy_J_per_m2": 1.68, "rough_electron_barrier_at_the_opposite_face_eV": 1.35, "k_mesh": [4, 4, 1], "largest_force_eV_per_angstrom": 0.065, "relaxation_settled": true, "thickest_mixed_layer_angstrom": 0.0, "contact_atoms": 61, "contact_atoms_over_3.6_angstrom_from_the_semiconductors": 44, "structure_from_the_learned_potential": {"lattice_angstrom": [[6.152, 5.327, 0.0], [-7.689, 2.664, 0.0], [1.924, 2.546, 38.709]], "species": ["Al", "Mo", "Mo", "Mo", "Al", "Al", "Al", "Al", "Al", "Al", "Al", "Al", "Al", "Al", "Al", "Al", "Al", "Al", "C", "Si", "Si", "Si", "Si", "Si", "Si", "Si", "C", "C", "C", "C", "C", "C", "C", "Si", "Si", "Si", "Si", "Si", "Si", "Si", "C", "C", "C", "C", "C", "C", "C", "Si", "Si", "Si", "Si", "Si", "Si", "Si", "C", "C", "C", "C", "C", "C", "C", "Si", "Si", "Si", "Si", "Si", "Si", "Si", "C", "C", "C", "C", "C", "C", "C", "Si", "Si", "Si", "Si", "Si", "Si", "Si", "C", "C", "C", "C", "C", "C", "C", "Si", "Si", "Si", "Si", "Si", "Si", "Si", "C", "C", "C", "C", "C", "C", "C", "Si", "Si", "Si", "Si", "Si", "Si", "Si", "C", "C", "C", "C", "C", "C", "C", "Si", "Si", "Si", "Si", "Si", "Si", "Si", "C", "C", "C", "C", "C", "C", "C", "Si", "Si", "Si", "Si", "Si", "Si", "Si", "C", "C", "C", "C", "C", "C", "C", "Al", "Al", "Al", "Al", "Al", "Al", "Al", "Al", "Al", "Mo", "Al", "Al", "Al", "Mo", "Mo", "Al", "Al", "Al", "Al", "Al", "Al", "Al", "Al", "Al", "Al", "Al", "Al", "Al", "Al", "Al", "Al", "Mo", "Mo", "Mo", "Al", "Al", "Al", "Al", "Al", "Al", "Al", "Al", "Al"], "cartesian_positions_angstrom": [[-1.528, 2.673, -15.282], [-2.02, 5.334, -15.212], [2.564, 6.242, -15.215], [1.024, 1.768, -15.205], [0.01, 7.112, -15.2], [5.131, 5.328, -15.164], [0.536, 4.45, -15.158], [-4.093, 3.576, -15.163], [3.086, 3.561, -15.11], [0.152, 2.952, -12.999], [-2.133, 1.075, -13.008], [-2.612, 4.003, -12.998], [-0.464, 5.632, -12.946], [-4.62, 2.123, -12.957], [-7.191, 2.936, -12.949], [-3.076, 6.476, -12.888], [2.105, 4.768, -12.888], [-5.159, 4.784, -12.879], [-1.537, 2.671, -12.157], [1.549, 2.646, -10.418], [3.054, 5.334, -10.42], [-3.061, 5.348, -10.422], [0.013, 0.02, -10.398], [-4.604, 2.646, -10.399], [-0.023, 5.333, -10.396], [-1.537, 2.668, -10.37], [3.077, 3.556, -9.796], [-3.081, 3.565, -9.784], [0.012, 3.553, -9.784], [-1.544, 0.882, -9.784], [-1.54, 6.236, -9.757], [-6.134, 3.546, -9.76], [1.523, 6.208, -9.759], [3.077, 3.555, -7.878], [-1.54, 0.881, -7.876], [0.012, 3.556, -7.877], [-3.083, 3.563, -7.877], [-1.536, 6.222, -7.862], [-6.148, 3.552, -7.864], [1.535, 6.217, -7.862], [-0.002, 1.776, -7.263], [-1.534, 4.44, -7.264], [-3.076, 1.782, -7.264], [1.543, 4.441, -7.251], [-4.615, 4.447, -7.252], [4.611, 4.44, -7.251], [0.0, 7.106, -7.245], [0.0, 1.778, -5.358], [1.54, 4.441, -5.351], [-4.613, 4.443, -5.351], [4.614, 4.441, -5.35], [-3.074, 1.778, -5.357], [-1.537, 4.44, -5.357], [0.002, 7.106, -5.348], [-6.152, 3.555, -4.724], [3.077, 3.553, -4.722], [-3.075, 3.553, -4.726], [-1.537, 6.215, -4.724], [-1.537, 0.89, -4.726], [0.0, 3.553, -4.726], [1.541, 6.217, -4.724], [-6.152, 3.552, -2.832], [3.076, 3.552, -2.832], [-3.076, 3.552, -2.832], [-1.538, 6.215, -2.832], [-1.538, 0.888, -2.832], [0.0, 3.552, -2.832], [1.538, 6.215, -2.832], [-4.614, 2.664, -2.209], [-3.076, 5.327, -2.209], [-1.538, 2.664, -2.209], [0.0, 5.327, -2.209], [0.0, 0.0, -2.209], [1.538, 2.664, -2.209], [3.076, 5.327, -2.209], [-4.614, 2.664, -0.315], [-3.076, 5.327, -0.315], [-1.538, 2.664, -0.315], [0.0, 5.327, -0.315], [0.0, 0.0, -0.315], [1.538, 2.664, -0.315], [3.076, 5.327, -0.315], [-6.152, 3.552, 0.315], [3.076, 3.552, 0.315], [-3.076, 3.552, 0.315], [-1.538, 6.215, 0.315], [-1.538, 0.888, 0.315], [0.0, 3.552, 0.315], [1.538, 6.215, 0.315], [-6.152, 3.552, 2.203], [3.076, 3.552, 2.203], [-3.076, 3.552, 2.203], [-1.538, 6.215, 2.203], [-1.538, 0.888, 2.203], [0.0, 3.552, 2.203], [1.538, 6.215, 2.203], [0.0, 1.776, 2.826], [1.538, 4.44, 2.826], [-4.614, 4.44, 2.826], [4.614, 4.44, 2.826], [-3.076, 1.776, 2.826], [-1.538, 4.44, 2.826], [0.0, 7.103, 2.826], [0.0, 1.774, 4.724], [1.539, 4.44, 4.724], [-4.615, 4.439, 4.727], [4.614, 4.439, 4.724], [-3.075, 1.776, 4.725], [-1.538, 4.441, 4.726], [0.0, 7.103, 4.725], [-6.154, 3.549, 5.357], [3.077, 3.552, 5.354], [-3.076, 3.552, 5.356], [-1.539, 6.218, 5.355], [-1.537, 0.886, 5.354], [-0.0, 3.551, 5.35], [1.539, 6.215, 5.353], [0.001, 3.547, 7.243], [1.539, 6.214, 7.246], [-1.538, 0.881, 7.247], [-1.54, 6.219, 7.25], [3.079, 3.548, 7.249], [-3.077, 3.551, 7.252], [-6.157, 3.546, 7.255], [-1.537, 2.654, 7.856], [-0.003, 5.326, 7.856], [1.54, 2.66, 7.86], [-4.616, 2.659, 7.866], [3.077, 5.326, 7.87], [-3.069, 5.329, 7.874], [-0.009, -0.002, 7.895], [0.001, 5.32, 9.753], [-1.537, 2.657, 9.754], [1.54, 2.658, 9.762], [3.077, 5.323, 9.774], [-4.615, 2.654, 9.772], [-3.069, 5.332, 9.786], [-0.01, 0.003, 9.82], [-0.002, 3.543, 10.339], [-3.066, 3.545, 10.34], [3.078, 3.554, 10.369], [1.534, 6.203, 10.374], [-6.153, 3.547, 10.372], [-1.529, 6.21, 10.415], [-1.551, 0.897, 10.432], [-3.075, 3.651, 12.307], [-0.06, 3.593, 12.317], [3.031, 3.354, 12.344], [-6.011, 3.664, 12.346], [1.536, 6.045, 12.366], [-1.084, 6.287, 12.374], [-1.965, 1.126, 12.395], [0.943, 2.525, 14.419], [-4.28, 4.363, 14.436], [-1.631, 3.408, 14.493], [-3.678, 1.75, 14.496], [0.351, 5.184, 14.506], [-2.282, 6.097, 14.565], [-6.279, 2.463, 14.602], [2.957, 4.452, 14.643], [-1.056, 0.746, 14.699], [0.418, 1.068, 16.83], [1.9, 5.554, 16.781], [-2.699, 4.608, 16.763], [-4.731, 2.861, 16.779], [4.484, 4.622, 16.851], [-0.105, 3.729, 16.754], [-2.17, 1.954, 16.796], [-0.656, 6.372, 16.781], [2.436, 2.859, 16.769], [-6.266, 2.547, 19.03], [2.946, 4.335, 19.034], [-1.653, 3.446, 19.017], [-4.221, 4.337, 19.022], [-1.144, 0.784, 19.052], [0.391, 5.217, 18.996], [-3.705, 1.666, 19.031], [-2.173, 6.104, 19.037], [0.906, 2.553, 19.027], [-3.2, 3.15, 21.265], [-1.657, 7.601, 21.278], [1.421, 4.034, 21.244], [0.91, 6.703, 21.245], [-3.705, 5.808, 21.268], [-0.638, 2.256, 21.275], [-5.752, 4.04, 21.263], [3.479, 5.808, 21.283], [-1.148, 4.924, 21.243]]}, "structure_relaxed_in_r2scan": {"lattice_angstrom": [[6.152, 5.327, 0.0], [-7.689, 2.664, 0.0], [1.959, 2.58, 38.752]], "species": ["Al", "Mo", "Mo", "Mo", "Al", "Al", "Al", "Al", "Al", "Al", "Al", "Al", "Al", "Al", "Al", "Al", "Al", "Al", "C", "Si", "Si", "Si", "Si", "Si", "Si", "Si", "C", "C", "C", "C", "C", "C", "C", "Si", "Si", "Si", "Si", "Si", "Si", "Si", "C", "C", "C", "C", "C", "C", "C", "Si", "Si", "Si", "Si", "Si", "Si", "Si", "C", "C", "C", "C", "C", "C", "C", "Si", "Si", "Si", "Si", "Si", "Si", "Si", "C", "C", "C", "C", "C", "C", "C", "Si", "Si", "Si", "Si", "Si", "Si", "Si", "C", "C", "C", "C", "C", "C", "C", "Si", "Si", "Si", "Si", "Si", "Si", "Si", "C", "C", "C", "C", "C", "C", "C", "Si", "Si", "Si", "Si", "Si", "Si", "Si", "C", "C", "C", "C", "C", "C", "C", "Si", "Si", "Si", "Si", "Si", "Si", "Si", "C", "C", "C", "C", "C", "C", "C", "Si", "Si", "Si", "Si", "Si", "Si", "Si", "C", "C", "C", "C", "C", "C", "C", "Al", "Al", "Al", "Al", "Al", "Al", "Al", "Al", "Al", "Mo", "Al", "Al", "Al", "Mo", "Mo", "Al", "Al", "Al", "Al", "Al", "Al", "Al", "Al", "Al", "Al", "Al", "Al", "Al", "Al", "Al", "Al", "Mo", "Mo", "Mo", "Al", "Al", "Al", "Al", "Al", "Al", "Al", "Al", "Al"], "cartesian_positions_angstrom": [[-1.544, 2.664, -15.327], [-2.033, 5.326, -15.289], [2.544, 6.235, -15.279], [1.008, 1.758, -15.287], [-0.008, 7.106, -15.202], [5.116, 5.324, -15.182], [0.508, 4.444, -15.183], [-4.114, 3.558, -15.178], [3.065, 3.557, -15.185], [0.144, 2.934, -13.043], [-2.154, 1.081, -13.034], [-2.618, 3.981, -13.042], [-0.465, 5.621, -12.927], [-4.64, 2.127, -12.924], [-7.215, 2.924, -12.919], [-3.089, 6.462, -12.916], [2.089, 4.756, -12.905], [-5.171, 4.764, -12.916], [-1.533, 2.67, -12.173], [1.563, 2.639, -10.408], [3.043, 5.325, -10.408], [-3.062, 5.359, -10.408], [0.03, 0.026, -10.394], [-4.606, 2.633, -10.394], [-0.024, 5.346, -10.396], [-1.535, 2.668, -10.37], [3.079, 3.554, -9.774], [-3.077, 3.566, -9.782], [0.017, 3.553, -9.786], [-1.545, 0.882, -9.783], [-1.542, 6.241, -9.747], [-6.125, 3.549, -9.74], [1.526, 6.202, -9.74], [3.079, 3.554, -7.869], [-1.541, 0.88, -7.879], [0.014, 3.555, -7.88], [-3.08, 3.562, -7.878], [-1.538, 6.224, -7.86], [-6.141, 3.552, -7.857], [1.536, 6.211, -7.858], [-0.0, 1.776, -7.261], [-1.532, 4.44, -7.262], [-3.074, 1.781, -7.26], [1.543, 4.436, -7.243], [-4.609, 4.446, -7.244], [4.611, 4.442, -7.245], [0.002, 7.105, -7.24], [0.0, 1.777, -5.356], [1.54, 4.438, -5.348], [-4.61, 4.443, -5.348], [4.613, 4.442, -5.348], [-3.074, 1.778, -5.355], [-1.536, 4.44, -5.356], [0.002, 7.104, -5.347], [-6.15, 3.554, -4.725], [3.077, 3.553, -4.721], [-3.074, 3.552, -4.726], [-1.538, 6.215, -4.725], [-1.537, 0.89, -4.726], [0.0, 3.552, -4.726], [1.54, 6.216, -4.725], [-6.152, 3.552, -2.832], [3.076, 3.552, -2.832], [-3.076, 3.552, -2.832], [-1.538, 6.215, -2.832], [-1.538, 0.888, -2.832], [0.0, 3.552, -2.832], [1.538, 6.215, -2.832], [-4.614, 2.664, -2.209], [-3.076, 5.327, -2.209], [-1.538, 2.664, -2.209], [0.0, 5.327, -2.209], [0.0, 0.0, -2.209], [1.538, 2.664, -2.209], [3.076, 5.327, -2.209], [-4.614, 2.664, -0.315], [-3.076, 5.327, -0.315], [-1.538, 2.664, -0.315], [0.0, 5.327, -0.315], [0.0, 0.0, -0.315], [1.538, 2.664, -0.315], [3.076, 5.327, -0.315], [-6.152, 3.552, 0.315], [3.076, 3.552, 0.315], [-3.076, 3.552, 0.315], [-1.538, 6.215, 0.315], [-1.538, 0.888, 0.315], [0.0, 3.552, 0.315], [1.538, 6.215, 0.315], [-6.152, 3.552, 2.203], [3.076, 3.552, 2.203], [-3.076, 3.552, 2.203], [-1.538, 6.215, 2.203], [-1.538, 0.888, 2.203], [0.0, 3.552, 2.203], [1.538, 6.215, 2.203], [0.0, 1.776, 2.826], [1.538, 4.44, 2.826], [-4.614, 4.44, 2.826], [4.614, 4.44, 2.826], [-3.076, 1.776, 2.826], [-1.538, 4.44, 2.826], [0.0, 7.103, 2.826], [-0.002, 1.772, 4.724], [1.537, 4.435, 4.724], [-4.616, 4.435, 4.727], [4.612, 4.436, 4.723], [-3.077, 1.772, 4.725], [-1.54, 4.438, 4.725], [-0.002, 7.1, 4.724], [-6.156, 3.545, 5.355], [3.076, 3.548, 5.352], [-3.077, 3.548, 5.354], [-1.54, 6.214, 5.353], [-1.539, 0.882, 5.351], [-0.003, 3.548, 5.35], [1.537, 6.21, 5.35], [-0.004, 3.541, 7.241], [1.534, 6.208, 7.24], [-1.541, 0.875, 7.243], [-1.544, 6.213, 7.248], [3.076, 3.544, 7.245], [-3.077, 3.544, 7.249], [-6.161, 3.541, 7.25], [-1.54, 2.644, 7.86], [-0.006, 5.322, 7.856], [1.535, 2.655, 7.848], [-4.618, 2.652, 7.858], [3.072, 5.321, 7.865], [-3.073, 5.322, 7.873], [-0.014, -0.009, 7.892], [-0.009, 5.312, 9.752], [-1.546, 2.643, 9.76], [1.532, 2.65, 9.743], [3.071, 5.308, 9.766], [-4.618, 2.654, 9.755], [-3.077, 5.323, 9.783], [-0.013, -0.007, 9.815], [-0.01, 3.536, 10.325], [-3.075, 3.536, 10.337], [3.064, 3.54, 10.355], [1.533, 6.202, 10.36], [-6.154, 3.541, 10.353], [-1.534, 6.202, 10.426], [-1.56, 0.879, 10.446], [-3.068, 3.603, 12.286], [-0.056, 3.597, 12.287], [2.924, 3.353, 12.313], [-5.986, 3.665, 12.308], [1.505, 6.043, 12.363], [-1.076, 6.296, 12.367], [-2.006, 0.92, 12.411], [0.972, 2.54, 14.367], [-4.257, 4.406, 14.396], [-1.631, 3.456, 14.505], [-3.666, 1.793, 14.486], [0.353, 5.2, 14.527], [-2.27, 6.124, 14.569], [-6.267, 2.464, 14.573], [2.998, 4.526, 14.586], [-1.022, 0.804, 14.71], [0.444, 1.098, 16.822], [1.912, 5.584, 16.758], [-2.678, 4.637, 16.759], [-4.722, 2.894, 16.763], [4.489, 4.651, 16.828], [-0.096, 3.736, 16.748], [-2.167, 1.984, 16.782], [-0.647, 6.41, 16.779], [2.453, 2.903, 16.726], [-6.251, 2.577, 19.026], [2.961, 4.357, 19.017], [-1.644, 3.471, 19.013], [-4.209, 4.363, 19.016], [-1.131, 0.809, 19.049], [0.406, 5.239, 18.998], [-3.692, 1.695, 19.023], [-2.156, 6.141, 19.031], [0.919, 2.584, 19.026], [-3.193, 3.165, 21.274], [-1.648, 7.61, 21.288], [1.44, 4.046, 21.247], [0.922, 6.733, 21.249], [-3.688, 5.829, 21.276], [-0.617, 2.287, 21.289], [-5.741, 4.07, 21.271], [3.482, 5.834, 21.28], [-1.145, 4.942, 21.248]]}}], "notes_on_the_results": {"notes": ["the search could add or remove atoms at the chemical potentials given, as if from a reservoir, and the interface energy includes what that gained; had the two crystals been their only source, with pure elements left over, the same cells would give 1.88 J/m², or less if those elements reacted in turn"]}, "run_times": ["structure search with the learned potential PET-MAD, 3 runs (188 to 255 atoms): 1,204 to 2,004 s each on 16 vCPUs (AMD EPYC).", "r²SCAN relaxation in our DFT code, 2 runs (188 atoms): 100 to 140 s each on 16 vCPUs (AMD EPYC, Intel Xeon).", "r²SCAN single point in our DFT code (188 atoms): 663 s on 16 vCPUs (AMD EPYC).", "r²SCAN single point in our DFT code (188 atoms): 119 s on 16 vCPUs (Intel Xeon)."]}